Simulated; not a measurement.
{"material": "amorphous SiO₂/largely crystalline HfO₂ with an oxide layer of 50% La and 50% Th", "family": "dipole layers between amorphous silica and largely crystalline hafnia", "design": {"dopant": "Th", "codopant": "La", "share": 50}, "added_cations_1e14_per_cm2": {"La": 3.63, "Th": 3.63}, "method": "Learned potentials made this structure. NEP89 quenched the two films, and PET-MAD relaxed them, and then, with every mass set to 25 u, melted the middle of the stack at 5000 K, held it at 3200 K for 4.5 ps, cooled it to 1400 K in 9 ps and then to 100 K, and relaxed it. r²SCAN at 500 eV (PAW, Γ point, dipole correction) then relaxed it for up to 12 steps, towards 0.12 eV/Å. Atoms tagged 0 stayed where the potentials put them, and those tagged 2 moved as one body. The undoped stacks' and crystalline oxides' values were calculated beforehand in the DFT code, with the same PAW files. A threshold shift is the vacuum step of a blank, which is the same stack with a layer of HfO₂, less this stack's.", "check_against_measurements": "This method missed its check: for six elements, differences between mean shifts were 0.32 V off, where 0.25 was allowed and predicting no change gives 0.44. That supports a large change's direction, and not its size. The other quantities are unchecked. No measured shift was compared for Th.", "limits": "There is no silicon channel, gate metal or fixed charge, and the layer was put at the interface by hand. The potentials have no explicit long-range electrostatics. PET-MAD's energies favour large dipoles more than r²SCAN's do, so it probably exaggerates differences between layers. The slab's free faces can set its gap. The melt's height is fixed by an assumed volume for each oxide, which the added thickness mostly repeats.", "note": "This is one small glass. Its step scatters from glass to glass by 0.6 to 1.2 V, depending on the layer, so only the mean of many is a prediction. A state's shares are as the DFT code divides it among the atoms, and another division would give other shares.", "zero_of_the_shifts": "The blank only adds HfO₂ to HfO₂, which should shift nothing, yet its vacuum step lies 0.26 ± 0.05 V from that of the stack with no layer, for an unknown cause. So the zero of these shifts is unsure by about that much, and those from the blank were mostly more negative than the measured ones.", "threshold_shift_of_all_cells_V": {"mean": -0.472, "standard_error": 0.069, "cells": 128, "mean_from_the_stack_with_no_layer": -0.207}, "r2SCAN": {"vacuum_step_hafnia_less_silica_eV": -0.903, "slab_gap_eV": 4.182, "highest_filled_state_shares": {"O": 0.95, "Si": 0.0, "Hf": 0.05, "Th": 0.0, "La": 0.0}, "lowest_empty_state_shares": {"O": 0.4, "Si": 0.0, "Hf": 0.59, "Th": 0.01, "La": 0.0}, "threshold_shift_V": -0.466, "largest_force_left_eV_per_angstrom": 0.092, "dopants": {"La": {"effective_coordination_number": 5.8, "oxygen_bond_angstrom": 2.459, "share_of_its_oxygens_on_Si": 0.43, "share_of_its_oxygens_on_Hf": 0.57}, "Th": {"effective_coordination_number": 5.8, "oxygen_bond_angstrom": 2.338, "share_of_its_oxygens_on_Si": 0.42, "share_of_its_oxygens_on_Hf": 0.54}}, "Si_O_Si_bridges": 41, "oxygens_on_one_Si": 14, "O_O_bonds": 0}, "structure_from_the_learned_potentials": {"cell_angstrom": [10.5, 10.5, 30.0], "elements": "O O Si O O O O Si Si O O Si O O O Si O O Si Si Si O O Si O O O Si O O Si Si O O O O O Si Si O O O Si Si O O Si O O Si O O O O O O O O O Si O Si Si O O O O Si Si O O Si Hf O O O Hf Hf O O O Hf O Hf O Hf Hf O O Hf Hf O O O O Hf O O O O Hf Hf O Hf Hf O O O O O O O O O Hf Hf Hf Hf O O O O O Hf O O Hf O O O O Hf O O O Hf Hf O O O Hf O O O O O O Th O Th Th O O O La O O Th O O La La O La O O", "tags": "1000101110101100011011011111001100111011010100010001010111100101000010001122121211112122222221222112121221121122111212221221111111121222112212211111111111111111111111", "positions_angstrom": [[3.858, 5.682, 17.735], [0.514, 7.755, 8.195], [7.578, 5.099, 6.233], [5.448, 2.96, 7.587], [1.952, 6.936, 16.719], [6.96, 9.418, 6.016], [3.538, 2.981, 16.151], [8.7, 3.373, 11.979], [1.874, 9.902, 10.3], [1.35, 4.02, 5.649], [8.184, 5.748, 20.879], [0.034, 3.964, 6.633], [0.569, 0.348, 10.716], [8.041, 10.454, 10.698], [3.249, 5.728, 5.879], [6.077, 6.374, 8.487], [7.47, 6.648, 5.66], [9.886, 6.047, 9.932], [9.485, 0.756, 10.394], [3.808, 7.034, 6.643], [4.255, 1.972, 10.612], [9.265, 2.221, 11.027], [5.039, 7.69, 5.814], [9.091, 3.038, 14.86], [1.244, 8.485, 10.744], [8.739, 4.565, 15.179], [5.73, 1.217, 10.82], [7.013, 5.795, 11.5], [6.71, 7.757, 7.92], [0.316, 5.029, 7.825], [6.514, 0.027, 9.973], [4.446, 8.94, 11.534], [4.504, 6.445, 8.017], [2.979, 3.756, 7.72], [8.355, 2.638, 13.399], [3.244, 10.06, 11.194], [1.649, 0.64, 15.988], [4.164, 3.02, 8.544], [9.914, 5.951, 11.533], [8.632, 1.822, 15.829], [4.05, 3.232, 5.396], [1.952, 6.172, 9.724], [5.555, 2.891, 5.981], [3.544, 7.137, 17.066], [9.461, 0.794, 8.827], [3.743, 1.508, 8.953], [9.966, 0.881, 7.298], [5.601, 9.204, 10.361], [0.534, 10.145, 6.985], [2.902, 4.169, 6.129], [2.411, 9.718, 8.724], [6.333, 6.233, 10.091], [6.595, 4.036, 5.469], [7.441, 4.2, 11.406], [0.008, 2.388, 7.021], [8.055, 7.398, 15.939], [8.455, 6.573, 11.91], [0.881, 6.477, 12.114], [3.555, 7.505, 11.476], [0.559, 6.25, 8.836], [9.084, 4.483, 6.068], [9.042, 8.596, 15.292], [1.488, 8.949, 7.639], [4.533, 3.526, 10.041], [8.576, 0.774, 6.488], [6.12, 1.372, 5.806], [6.996, 5.216, 7.769], [7.029, 0.372, 6.742], [2.027, 7.117, 11.054], [2.605, 8.134, 6.753], [6.599, 0.377, 8.366], [6.583, 7.89, 6.296], [1.782, 1.85, 19.375], [2.872, 9.141, 21.009], [6.476, 5.537, 24.596], [1.557, 0.289, 22.79], [4.385, 3.928, 20.482], [2.668, 9.036, 23.071], [5.94, 2.194, 17.169], [9.334, 3.787, 22.591], [5.828, 3.976, 18.992], [4.947, 3.998, 17.123], [0.831, 2.876, 17.828], [9.278, 3.66, 20.492], [4.034, 2.039, 24.56], [0.019, 1.398, 16.715], [0.081, 0.286, 24.177], [4.087, 0.29, 22.596], [9.282, 2.039, 24.551], [2.671, 2.039, 23.08], [7.918, 5.536, 23.068], [9.281, 5.542, 24.547], [6.477, 9.032, 24.596], [2.881, 2.028, 21.034], [1.225, 2.037, 24.604], [5.332, 0.283, 24.181], [4.084, 3.786, 22.596], [3.06, 0.394, 18.891], [5.278, 8.7, 20.569], [6.803, 3.784, 22.789], [3.596, 7.358, 20.362], [5.331, 7.284, 24.174], [8.39, 3.527, 18.706], [5.332, 3.785, 24.181], [7.92, 2.036, 23.073], [0.169, 5.062, 20.227], [1.568, 7.141, 19.618], [1.554, 3.787, 22.79], [5.263, 6.02, 20.452], [5.766, 0.05, 18.706], [9.331, 7.286, 22.584], [6.804, 0.285, 22.786], [10.377, 5.328, 16.992], [2.376, 4.523, 14.063], [6.769, 2.034, 19.036], [0.079, 3.787, 24.179], [7.267, 9.476, 17.719], [2.668, 5.538, 23.074], [1.224, 5.539, 24.598], [9.336, 0.29, 22.589], [8.014, 9.106, 14.122], [4.082, 7.284, 22.59], [6.476, 2.033, 24.6], [4.373, 0.074, 20.435], [8.233, 0.463, 18.781], [8.029, 2.006, 20.929], [9.456, 0.246, 20.397], [5.338, 1.951, 20.467], [0.329, 0.478, 18.56], [6.229, 9.732, 16.053], [9.201, 9.634, 16.594], [0.079, 7.286, 24.171], [8.06, 8.928, 20.939], [1.551, 7.287, 22.779], [4.034, 9.035, 24.546], [7.918, 9.036, 23.066], [6.766, 7.357, 20.401], [4.611, 1.136, 14.5], [6.802, 7.286, 22.779], [1.226, 9.034, 24.596], [10.133, 7.124, 20.551], [9.283, 9.037, 24.541], [4.032, 5.539, 24.551], [4.327, 7.58, 15.746], [10.441, 7.99, 14.87], [3.63, 8.182, 18.308], [0.223, 2.813, 14.897], [1.561, 5.1, 18.411], [6.085, 6.113, 12.764], [8.209, 5.538, 17.373], [6.15, 7.391, 14.551], [2.913, 5.399, 20.91], [5.213, 9.037, 12.958], [9.911, 4.452, 12.211], [6.634, 0.552, 13.985], [6.176, 5.275, 16.184], [0.086, 9.116, 20.373], [2.632, 2.454, 14.139], [0.073, 2.06, 20.538], [6.896, 7.632, 18.427], [0.656, 5.748, 14.798], [0.936, 8.79, 18.039], [9.494, 7.212, 18.718], [4.22, 0.526, 16.744], [3.168, 3.43, 18.92], [3.394, 2.109, 11.94]]}, "structure_after_r2SCAN": {"cell_angstrom": [10.5, 10.5, 30.0], "elements": "O O Si O O O O Si Si O O Si O O O Si O O Si Si Si O O Si O O O Si O O Si Si O O O O O Si Si O O O Si Si O O Si O O Si O O O O O O O O O Si O Si Si O O O O Si Si O O Si Hf O O O Hf Hf O O O Hf O Hf O Hf Hf O O Hf Hf O O O O Hf O O O O Hf Hf O Hf Hf O O O O O O O O O Hf Hf Hf Hf O O O O O Hf O O Hf O O O O Hf O O O Hf Hf O O O Hf O O O O O O Th O Th Th O O O La O O Th O O La La O La O O", "tags": "1000101110101100011011011111001100111011010100010001010111100101000010001122121211112122222221222112121221121122111212221221111111121222112212211111111111111111111111", "positions_angstrom": [[3.68, 5.463, 17.501], [0.514, 7.755, 8.195], [7.578, 5.099, 6.233], [5.448, 2.96, 7.587], [1.763, 6.684, 16.474], [6.96, 9.418, 6.016], [3.333, 2.775, 15.973], [8.649, 3.338, 11.845], [1.86, 9.854, 10.302], [1.35, 4.02, 5.649], [7.864, 5.512, 20.586], [0.034, 3.964, 6.633], [0.547, 0.28, 10.719], [8.024, 10.425, 10.681], [3.249, 5.728, 5.879], [6.077, 6.374, 8.487], [7.47, 6.648, 5.66], [9.853, 6.069, 9.893], [9.477, 0.706, 10.386], [3.808, 7.034, 6.643], [4.244, 1.946, 10.579], [9.308, 2.194, 10.956], [5.039, 7.69, 5.814], [8.908, 2.913, 14.677], [1.234, 8.431, 10.718], [8.586, 4.44, 15.005], [5.702, 1.168, 10.828], [6.98, 5.731, 11.443], [6.71, 7.757, 7.92], [0.316, 5.029, 7.825], [6.498, -0.004, 9.964], [4.421, 8.874, 11.471], [4.504, 6.445, 8.017], [2.979, 3.756, 7.72], [8.178, 2.579, 13.207], [3.229, 9.997, 11.18], [1.436, 0.41, 15.78], [4.164, 3.02, 8.544], [9.86, 5.933, 11.488], [8.382, 1.683, 15.591], [4.05, 3.232, 5.396], [1.944, 6.13, 9.701], [5.555, 2.891, 5.981], [3.34, 6.914, 16.841], [9.461, 0.794, 8.827], [3.743, 1.508, 8.953], [9.966, 0.881, 7.298], [5.578, 9.168, 10.305], [0.534, 10.145, 6.985], [2.902, 4.169, 6.129], [2.411, 9.718, 8.724], [6.3, 6.261, 10.073], [6.595, 4.036, 5.469], [7.444, 4.169, 11.182], [0.008, 2.388, 7.021], [7.904, 7.354, 15.835], [8.399, 6.529, 11.878], [0.839, 6.424, 12.068], [3.541, 7.441, 11.421], [0.559, 6.25, 8.836], [9.084, 4.483, 6.068], [8.912, 8.483, 15.083], [1.488, 8.949, 7.639], [4.565, 3.504, 10.035], [8.576, 0.774, 6.488], [6.12, 1.372, 5.806], [6.996, 5.216, 7.769], [7.029, 0.372, 6.742], [2.007, 7.059, 11.042], [2.605, 8.134, 6.753], [6.599, 0.377, 8.366], [6.583, 7.89, 6.296], [1.545, 1.615, 19.1], [2.593, 8.912, 20.729], [6.185, 5.292, 24.317], [1.266, 0.044, 22.511], [4.148, 3.706, 20.227], [2.377, 8.791, 22.793], [5.743, 1.958, 16.909], [9.043, 3.542, 22.312], [5.606, 3.739, 18.755], [4.78, 3.781, 16.889], [0.573, 2.661, 17.584], [9.02, 3.439, 20.215], [3.743, 1.794, 24.281], [-0.222, 1.142, 16.467], [-0.209, 0.04, 23.898], [3.796, 0.044, 22.317], [8.992, 1.793, 24.272], [2.38, 1.793, 22.802], [7.627, 5.291, 22.789], [8.99, 5.296, 24.268], [6.187, 8.787, 24.317], [2.612, 1.732, 20.766], [0.934, 1.792, 24.325], [5.042, 0.038, 23.902], [3.794, 3.541, 22.318], [2.827, 0.162, 18.603], [4.994, 8.459, 20.34], [6.513, 3.539, 22.51], [3.3, 7.128, 20.11], [5.04, 7.039, 23.895], [8.138, 3.277, 18.438], [5.041, 3.54, 23.903], [7.629, 1.791, 22.794], [-0.196, 4.913, 19.872], [1.265, 6.929, 19.355], [1.264, 3.542, 22.511], [4.961, 5.761, 20.209], [5.569, -0.224, 18.484], [9.041, 7.04, 22.306], [6.513, 0.04, 22.507], [10.145, 5.225, 16.861], [2.224, 4.384, 13.952], [6.535, 1.779, 18.791], [-0.212, 3.541, 23.9], [7.114, 9.18, 17.527], [2.377, 5.293, 22.795], [0.933, 5.294, 24.319], [9.045, 0.045, 22.31], [7.895, 8.989, 13.915], [3.791, 7.039, 22.311], [6.186, 1.788, 24.321], [4.114, -0.158, 20.169], [8.023, 0.229, 18.528], [7.763, 1.777, 20.658], [9.242, 0.053, 20.14], [5.074, 1.716, 20.201], [0.096, 0.263, 18.332], [6.092, 9.522, 15.87], [9.1, 9.576, 16.328], [-0.212, 7.041, 23.892], [7.814, 8.641, 20.652], [1.26, 7.042, 22.5], [3.744, 8.789, 24.267], [7.627, 8.79, 22.787], [6.454, 7.107, 20.156], [4.438, 0.966, 14.303], [6.511, 7.041, 22.5], [0.935, 8.788, 24.317], [9.806, 6.997, 20.254], [8.992, 8.792, 24.262], [3.742, 5.294, 24.272], [4.127, 7.441, 15.559], [10.285, 7.822, 14.67], [3.357, 7.966, 18.081], [0.021, 2.616, 14.686], [1.35, 4.86, 18.189], [6.015, 5.928, 12.689], [7.994, 5.378, 17.219], [6.002, 7.292, 14.43], [2.605, 5.149, 20.619], [5.173, 8.943, 12.888], [9.849, 4.42, 12.139], [6.544, 0.477, 13.925], [6.021, 5.084, 15.997], [-0.122, 8.944, 20.189], [2.46, 2.296, 13.989], [-0.171, 1.866, 20.277], [6.539, 7.362, 18.186], [0.461, 5.57, 14.633], [0.772, 8.605, 17.782], [9.15, 7.254, 18.439], [4.034, 0.25, 16.512], [2.935, 3.194, 18.69], [3.272, 2.058, 11.816]]}, "run_times": ["melt and quench of 2 cells with the learned potential PET-MAD, 64 runs (166 atoms): 2,621 to 6,286 s each on 4 vCPUs (AMD EPYC, Intel Xeon).", "r²SCAN relaxation, 128 runs (166 atoms): 142 to 2,035 s each on 16 vCPUs (AMD EPYC, Intel Xeon).", "HSE06 single point, 4 runs (166 atoms): 445 to 639 s each on 16 vCPUs (AMD EPYC)."]}